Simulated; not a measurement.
{"formula": "SrBi2Nb2O9", "space_group": "Cmc2_1", "property": "the electronic and static permittivities, Born charges and optical vibrations at Γ", "method": {"name": "the dielectric response, starting from the crystal as relaxed in r²SCANh", "program": "our DFT code", "run_in": "r²SCANh", "by_quantity": ["birefringence: r²SCANh, of the electrons alone, at long wavelengths; in size", "refractive index: r²SCANh, of the electrons alone, at long wavelengths"], "in_general": "Perturbation theory gives the electronic permittivity and, except in most magnets, the Born charges. Where it can't take the ground state's functional, another stands in. Harmonic vibrations give the ions' part. Against measurements, r²SCAN's electronic permittivity was typically 5% off (HSE06's 2%), at worst 31% high or 66% low, and the top frequency 3%. Across 120 crystals, r²SCAN's static permittivity was typically 4% off below 20, and 21% above. Our DFT code gives the electrons' response and force constants. A repeat uses VASP. Our own scripts take slopes where runs give only forces or Berry phases, impose symmetry and sum rules, find the modes, and apply Gonze and Lee's formulas.", "caveats": ["Our DFT code calculated the response to a field and the vibrations at Γ by perturbation theory in r²SCANh, for the relaxed crystal. The force constants come from a coarser k-mesh than usual, and are corrected by the change that r²SCAN shows between the two. The field's k-mesh was a little too coarse. So the response is corrected by two thirds of the change that r²SCAN shows from that mesh to a converged one, since HSE06's electronic permittivity changed by about that share in our tests.", "Those differ slightly, which adds to the error of any difference between the runs, and can by itself fail a check."]}, "values": {"electronic_permittivity": 5.13, "static_permittivity": 97.8, "refractive_index": 2.265, "birefringence": 0.022, "lowest_optical_vibration_at_Γ_in_cm⁻¹": 39, "highest_vibration_at_Γ_without_the_longitudinal_shift_in_cm⁻¹": 904, "highest_vibration_at_Γ_with_the_longitudinal_shift_in_cm⁻¹": 904}, "structure": {"cell": {"a": 24.929, "b": 5.559, "c": 5.58}, "sites": [["Sr", "4a", 0, 0.2504, 0], ["Bi", "8b", 0.1998, 0.2192, 0.0825], ["Nb", "8b", 0.0834, 0.2502, 0.4979], ["O", "4a", 0, 0.2953, 0.465], ["O", "8b", 0.0677, 0.0174, 0.7376], ["O", "8b", 0.0842, 0.4775, 0.2018], ["O", "8b", 0.1566, 0.1853, 0.4618], ["O", "8b", 0.2505, 0.4771, 0.2835]], "relaxed_in": "r²SCANh", "starting_structure": "a calculated one from the Materials Project"}, "notes_on_the_results": {"notes": ["Our DFT code calculated the response to a field and the vibrations at Γ by perturbation theory in r²SCANh, for the relaxed crystal. The force constants come from a coarser k-mesh than usual, and are corrected by the change that r²SCAN shows between the two. The field's k-mesh was a little too coarse. So the response is corrected by two thirds of the change that r²SCAN shows from that mesh to a converged one, since HSE06's electronic permittivity changed by about that share in our tests. Uncorrected, its mean is 5.12.", "Electronic permittivity ε∞, with the ions held: 5.12 along a, 5.19 along b and 5.09 along c, with a mean of 5.13. Well below the gap and above the vibrations, the mean gives a refractive index of 2.265, and the birefringence is 0.022.", "Born charges in e, as means over directions, with their range over an element's sites: Sr +2.53, Bi +4.50, Nb +7.56, O −3.12 to −2.78.", "Static permittivity, with the ions free and the cell held: 195 along a, 50.4 along b and 47.7 along c, with a mean of 97.8. Of the 92.7 that the ions add to the mean, 55.6 comes from the vibration at 39 cm⁻¹ (kinetic energy 55% Bi and 33% O). The polar vibrations' mean frequency, weighted by what each adds and taken over inverse squares, is 47 cm⁻¹.", "Optical vibrations at Γ, without the longitudinal shift, run from 39 to 904 cm⁻¹, and number 81. The lowest one's kinetic energy is 55% Bi and 33% O, and the highest one's 99% O. With the field that a long polar wave brings, the highest frequency in any direction is 904 cm⁻¹."]}, "run_times": {"this_calculation": ["Our DFT code, r²SCANh DFPT Γ-point phonons with their ground state (28 atoms, 15 k-points): 2.1 h on 32 vCPUs (Intel Xeon).", "Our DFT code, r²SCAN DFPT Γ-point phonons with their ground state, 2 runs (28 atoms): 68 s (15 k-points) and 1.7 min (48 k-points) on 16 vCPUs (Intel Xeon).", "Our DFT code, r²SCANh single point (28 atoms, 20 k-points): 35 s on 16 vCPUs (AMD EPYC).", "Our DFT code, r²SCANh DFPT permittivity and Born charges with their ground state (28 atoms, 20 k-points): 12 min on 32 vCPUs (Intel Xeon).", "Our DFT code, r²SCAN DFPT permittivity and Born charges with their ground state (28 atoms, 20 k-points): 2.6 min on 16 vCPUs (Intel Xeon).", "Our DFT code, r²SCAN DFPT permittivity and Born charges with their ground state (28 atoms, 48 k-points, further k-points of its own for the field's response): 42 s on 16 vCPUs (AMD EPYC).", "Together these used 76 vCPU-hours."]}}